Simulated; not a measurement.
{"formula": "HfMn6Ge6", "space_group": "P6/mmm", "property": "relaxed structure and formation energy", "method": {"name": "r²SCAN", "program": "dft", "known_error": "On magnetic metals in our tests, it missed measured formation enthalpies by 0.08 eV per atom and volumes by 2% on average. Its competing phases and elements may have used one too. Put on one zero, their energies agreed within 0.13 meV per atom in nine of ten, but about one magnetic run in fifty ended in another state."}, "notes": ["A learned potential took the relaxation's first steps, and DFT finished it. No distortion of lower symmetry was looked for, except any that an order of spins or orbitals brings, so the crystal may be unstable against one.", "The values with spin–orbit coupling rest on a further run, with no atom moved and the spins started along c. All the others leave it out.", "The hull is built from a list of measured and predicted phases of these elements, in the same method. Most of those were relaxed by a learned potential and then loosely by DFT, which in a few left the potential's cell as it was.", "In our tests the cohesive energies of 22 transition metals missed by 0.4 eV per atom on average, and a compound carries its elements' errors in proportion.", "The states at the Fermi level are averaged over about 0.1 eV.", "A label such as Ge1 counts that element's sites, in the structure's order.", "The formation energy is relative to hcp Hf, antiferromagnetic δ-Mn (lower in r²SCAN than its usual form) and diamond Ge.", "Our list of phases has no other structure of this formula, so none was compared.", "r²SCAN can give a metal moments that are too large, or that the real one lacks, and can choose the wrong order."], "values": {"formation_energy_eV_per_atom": -0.258, "energy_above_hull_meV_per_atom": 6, "cohesive_energy_eV_per_atom": 4.03, "band_gap_eV": 0.0, "states_at_fermi_level_per_eV_per_atom": 0.25, "unenhanced_sommerfeld_coefficient_mJ_per_K2_per_mol_of_atoms": 0.59, "density_g_per_cm3": 8.59, "volume_Å3_per_atom": 14.04, "magnetic_order": "antiferromagnetic", "kind_of_order_is_decided_in_this_method": true, "net_moment_μB_per_formula_unit": 0.0, "formation_energy_with_spin_orbit_eV_per_atom": -0.258, "band_gap_with_spin_orbit_eV": 0.0, "states_at_fermi_level_with_spin_orbit_per_eV_per_atom": 0.25, "dimensions_of_bonding": 3, "is_polar": false, "nearest_neighbours_Å": {"Mn–Ge": 2.5, "Ge–Ge": 2.62, "Hf–Ge": 2.75}, "neighbours": {"Hf": "8 Ge (2 at 2.75 and 6 at 2.94 Å) and 12 Mn at 3.25 Å", "Mn": "6 Ge (2 at 2.50, 2 at 2.51 and 2 at 2.65 Å), 4 Mn at 2.55 Å and 2 Hf at 3.25 Å [distorted icosahedron]", "Ge1": "6 Mn at 2.50 Å, 3 Ge at 2.94 Å and 3 Hf at 2.94 Å", "Ge2": "6 Mn at 2.51 Å and 3 Ge at 2.94 Å", "Ge3": "1 Ge at 2.62 Å, 6 Mn at 2.65 Å and 1 Hf at 2.75 Å"}, "lowest_mixture_of_other_formulas": [{"formula": "Mn5Ge3", "space_group": "P6_3/mcm", "share_of_atoms": 0.615, "formation_energy_eV_per_atom": -0.193, "structure_is_from": "the Materials Project"}, {"formula": "HfMnGe", "space_group": "P-62m", "share_of_atoms": 0.231, "formation_energy_eV_per_atom": -0.632, "structure_is_from": "the Materials Project"}, {"formula": "Ge", "share_of_atoms": 0.154}], "energy_above_that_mixture_meV_per_atom": 6}, "structure": {"cell": {"a": 5.092, "c": 8.13}, "sites": [["Hf", "1a", 0, 0, 0], ["Mn", "6i", 0.5, 0, 0.2492], ["Ge", "2c", "1/3", "2/3", 0], ["Ge", "2d", "1/3", "2/3", 0.5], ["Ge", "2e", 0, 0, 0.3387]], "relaxed_in": "r²SCAN", "before_relaxation": {"source": "a calculated one from the Materials Project", "space_group": "P6/mmm", "cell": {"a": 5.091, "c": 8.138}, "sites": [["Hf", "1a", 0, 0, 0], ["Mn", "6i", 0.5, 0, 0.25], ["Ge", "2c", "1/3", "2/3", 0], ["Ge", "2d", "1/3", "2/3", 0.5], ["Ge", "2e", 0, 0, 0.337]]}}, "notes_on_the_results": {"notes": ["The relaxed crystal is itself among the listed phases, one from the Materials Project, and the Materials Project or the COD lists a sample in its space group."]}, "run_times": {"relaxation_and_ground_state": ["r²SCAN single point, 15 runs: from 11 s (13 atoms, 320 k-points, light settings) to 4.0 min (26 atoms, 192 k-points, spin-polarised, light settings) on 4 vCPUs, summing to 18 min.", "r²SCAN single point, 9 runs (spin-polarised): from 8 s (13 atoms, 8×8×8 k-mesh, light settings) to 44 s (13 atoms, 320 k-points, light settings) on 16 vCPUs, summing to 3.8 min.", "r²SCAN relaxation, 4 runs (spin-polarised): from 66 s (13 atoms, 320 k-points, 6 steps) to 2.5 min (26 atoms, 192 k-points, 4 steps) on 4 vCPUs, summing to 6.9 min.", "r²SCAN single point, 2 runs (13 atoms, spin-polarised, light settings): 28 s (320 k-points) and 71 s (384 k-points) on 4 vCPUs.", "r²SCAN single point with band energies, 2 runs (26 atoms, 300 k-points, spin-polarised): 5 s (bands at 78 k-points) and 6 s (bands at 196 k-points) on one H100 GPU.", "r²SCAN single point with band energies, 2 runs (26 atoms, 300 k-points, spin-polarised): 35 s (bands at 49 k-points) and 52 s (bands at 56 k-points) on 16 vCPUs.", "r²SCAN single point with density of states (26 atoms, 72 k-points, 576-point k-mesh for the density of states, spin-polarised): 34 s on 16 vCPUs (Intel Xeon).", "r²SCAN+SOC single point with density of states (26 atoms, 72 k-points, 576-point k-mesh for the density of states): 20 min on 16 vCPUs (Intel Xeon).", "Together these used 8.7 vCPU-hours and 10 s of an H100."]}}